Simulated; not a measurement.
{"formula": "Na3SmBr6", "space_group": "R-3", "property": "lattice thermal conductivity", "of": {"temperature_K": 600}, "method": {"name": "the phonons' Boltzmann equation with three-phonon, four-phonon and isotope scattering, and wave-like tunnelling between branches, on forces from r²SCAN+rVV10", "program": "Our DFT code, phono3py 4.13 and FourPhonon 1.3, with our own scripts for the force constants", "known_error": "In our tests near 300 K, some in PBEsol, crystals that were too anharmonic for this method or had imaginary modes came out at 0.3 to 4 times the measured value."}, "notes": ["The crystal is taken as perfectly ordered, and any mixing of its elements on one kind of site, as in a solid solution, would usually lower the conductivity, and greatly if their masses differ widely.", "Wavevectors q are in the reciprocal axes of the conventional cell.", "Our tests of these vibrations against measurement had no crystal with a partly filled 4f shell in the core.", "The remaining notes are on the crystal's structure and ground state.", "Sm is calculated as trivalent, with its 4f electrons held in the core, so their moment and levels are left out. Its PAW file is pslibrary's, regenerated with an added f projector that was set by agreement with VASP.", "Sm's empty 4f level may really lie below the conduction band, and narrow the gap.", "The gap in r²SCAN+rVV10 is usually too narrow, unless a real 4f level lies inside it."], "caution": "Some of these results are doubtful; see the notes after them.", "values": {"conductivity_W_per_m_K": null}, "structure": {"cell": {"a": 7.297, "c": 20.157}, "sites": [["Na", "3a", 0, 0, 0], ["Na", "6c", 0, 0, 0.3116], ["Sm", "3b", 0, 0, 0.5], ["Br", "18f", 0.0137, 0.3646, 0.252]], "relaxed_in": "r²SCAN+rVV10", "starting_structure": "a calculated one from the Open Quantum Materials Database"}, "ground_state": {"method": "r²SCAN+rVV10", "program": "our DFT code", "energy_above_hull_meV_per_atom": 38, "magnetic_order_without_4f_moments": "none"}, "notes_on_the_results": {"notes": ["The conductivity isn't settled, since in displacements as large as thermal motion's at 600 K the cubic forces are 41.1% of the harmonic ones, and we trust force constants of the lattice at rest only up to 30%. The fitted force constants give no imaginary phonon.", "Its phonons' widths are on average 20.7% of their frequencies, counting none as over 100%, where we trust this perturbation theory only up to 8%. Without four-phonon scattering, whose calculated rates are unsure once they are so high, the mean width would be 10.9%. The solution itself came to 0.38 W/(m K), as a mean over directions. That and the figures below may be far off, and count as no values. In our tests, crystals that were too anharmonic mostly came out at 0.4 to 0.9 times their measured conductivities, but CuI at 4 times. The force constants were fitted to the forces in 142 randomly displaced supercells, with Born charges found by perturbation theory in our DFT code with r²SCAN.", "By direction, the solution came to 0.34 W/(m K) in the plane of a and b, and 0.47 along c.", "The heat capacity is 1.33 MJ/(m³ K). In displacements as large as classical thermal motion's, the cubic forces are 41% of the harmonic ones. The strongest bonds set that figure, which says little of a loosely held atom. Over all the modes, most of which carry little heat, the phonons' widths are on average 20.7% of their frequencies, and would be 10.9% without four-phonon scattering. Four-phonon collisions make 28% of the scattering of those that carry the heat.", "Half of the heat is carried by phonons below 23 cm⁻¹, and nine tenths below 61, in a spectrum that reaches 214 and whose widest gap runs from 90 to 123. Half is carried by free paths of over 5.1 nm, in modes that hold 0.82% of the heat capacity. Half is carried by phonons that are faster than 1.3 km/s, and half by those that live longer than 3.4 ps. These medians follow whichever modes still carry the heat, so more scattering can raise them.", "By frequency, in steps of 10 cm⁻¹ from zero, the shares of the heat are 10, 29, 26, 16, 5, 4, 3 and 2%, with 5% above 80. By branch, counted from the lowest at each wavevector, the first 6 carry 30, 21, 30, 2, 1 and 2%, and the other 24 together 13%.", "These are the 8 modes with the largest shares of the heat on this mesh of 1,089 wavevectors, each with its number of equivalent wavevectors, its frequency, speed and lifetime, and their joint share: branch 3 at q = (1/11, 0, 0), ×6, 12 cm⁻¹, 2.5 km/s, 14 ps, 5.8%; branch 3 at q = (0, 0, 1/3), ×2, 17 cm⁻¹, 3.1 km/s, 17 ps, 4.8%; branch 1 at q = (1/11, 0, 0), ×6, 7 cm⁻¹, 1.4 km/s, 31 ps, 4.0%; branch 3 at q = (1/11, 0, 1/3), ×6, 22 cm⁻¹, 2.8 km/s, 5.2 ps, 2.7%; branch 3 at q = (0, 1/11, 1/3), ×6, 22 cm⁻¹, 2.9 km/s, 4.7 ps, 2.5%; branch 1 at q = (1/11, 0, 1/3), ×6, 10 cm⁻¹, 1.4 km/s, 20 ps, 2.4%; branch 2 at q = (1/11, 0, 0), ×6, 8 cm⁻¹, 1.7 km/s, 10 ps, 2.0%; branch 1 at q = (0, 1/11, 1/3), ×6, 10 cm⁻¹, 1.4 km/s, 14 ps, 1.9%. The modes nearest Γ also stand for the longer waves that the mesh misses, so their shares, and those of the lowest frequencies, depend on the mesh. The four-phonon rates are sampled at random, so the lifetime and share of a mode that is scattered mostly that way can be far off.", "It would be 24% higher without four-phonon scattering, the same with one isotope of each element, and the same by relaxation times. Tunnelling between modes gives 51% of it, or 0.20 W/(m K), which is left out of the shares of the heat above. Our own correction for the longest sound waves, which phono3py's mesh samples poorly, gives 6% of the conductivity. In grains of 100 nm, whose walls scatter every phonon, it is 0.36 W/(m K), or 95% as much. That includes 0.20 W/(m K) of tunnelling, which was calculated again with the walls' scattering added to the modes' widths. Of the heat in those grains, tunnelling aside, half is carried below 26 cm⁻¹ and nine tenths below 64, and the lowest three branches carry 79%. With tunnelling, the conductivity within such a grain is 0.32 W/(m K) along a, 0.32 along b and 0.44 along c. Tunnelling isn't calculated again for the mean values without four-phonon scattering and with one isotope of each element, but is held at 0.20 W/(m K).", "By the fitted force constants, the lowest optical mode at Γ is 52 cm⁻¹, with 99% of its kinetic energy on Br; and the lowest mode of the waves that double the cell, at q = (0, 1/2, 1), is 25 cm⁻¹, with 58% of its kinetic energy on Br, 32% on Sm and 10% on Na. Under 40 cm⁻¹ the fit can be off by tens of cm⁻¹, and can hide a weak instability. A mode can be low because its atoms are heavy, so these shares needn't show which atom is held most loosely.", "At 600 K its phonons are strongly damped. Heat then also shifts their frequencies, which is left out, and can change the value by a third or more. The 4f levels of Sm, which scatter phonons and hold heat in a real crystal, are left out.", "A separate calculation of its harmonic spectrum, by frozen waves, found no imaginary mode at its own wavevectors.", "The remaining notes are on the crystal's structure and ground state.", "Another structure of this formula, one built by analogy with a form of Na₃GdBr₆, in space group R3, lies 13 meV per atom below the crystal."]}, "run_times": {"this_property": ["Drawing of randomly displaced supercells: 1 s on 4 vCPUs (Intel Xeon).", "Our DFT code, r²SCAN+rVV10 single point, 98 runs: from 12 s (30 atoms, 4 k-points) to 25 s (50 atoms, 2 k-points) on 4 vCPUs (AMD EPYC), summing to 30 min.", "Our DFT code, r²SCAN+rVV10 single point, 48 runs: from 6 s (40 atoms, 4 k-points) to 14 s (50 atoms, 2×2×2 k-mesh) on 16 vCPUs (AMD EPYC), summing to 7.5 min.", "Our DFT code, r²SCAN DFPT permittivity and Born charges with their ground state (10 atoms, 50 k-points, 72-point k-mesh for the field's response in a reduced basis, 256-point k-mesh for the sum of the electric susceptibility): 1.9 min on 16 vCPUs (AMD EPYC).", "phono3py and FourPhonon, phonon Boltzmann transport with three-phonon scattering and randomly sampled four-phonon processes, after a fit of force constants to given forces (10 atoms, 1,089 three-phonon q-points): 3.5 min on 16 vCPUs (AMD EPYC).", "Together these used 5.4 vCPU-hours."]}}